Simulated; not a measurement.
{"formula": "KCrSnSe4", "space_group": "Pm", "property": "band gap", "method": {"name": "HSE06, without phonons or spin–orbit coupling, but for the values that name the coupling", "program": "dft", "known_error": "In our tests on 44 magnetic insulators of 3d metals, HSE06 missed the measured gap, mostly an edge of absorption, by 0.7 eV on average, and was usually too wide."}, "notes": ["Whether the gap is direct is judged in the zone of the magnetic cell, which is twice as large as the crystal's primitive cell and folds its bands.", "HSE06 can open a false gap in a magnetic chalcogenide, pnictide or intermetallic compound of V, Cr, Fe, Co or Ni that is really a metal, or make a real gap far too wide: in one of our tests three times the measured one.", "That is with the moments along c, and is only an estimate, since a magnet's band edges may be other states in the two methods.", "The remaining notes are on the crystal's structure and ground state.", "r²SCAN+rVV10 can choose the wrong magnetic order, or give one to a crystal that really has none."], "structure": {"cell": {"a": 6.489, "b": 3.82, "c": 8.127, "beta": 106.55}, "sites": [["K", "1a", 0, 0, 0], ["Cr", "1a", 0.1403, 0, 0.5073], ["Sn", "1b", 0.6423, 0.5, 0.5049], ["Se", "1a", 0.5284, 0, 0.6984], ["Se", "1a", 0.7535, 0, 0.3114], ["Se", "1b", 0.0559, 0.5, 0.6895], ["Se", "1b", 0.2275, 0.5, 0.3257]], "relaxed_in": "r²SCAN+rVV10", "starting_structure": "a calculated one, made by putting other elements into a structure from the Materials Project or the Crystallography Open Database and relaxing it with the learned potential PET-OMat"}, "values": {"band_gap_eV": 1.1, "gap_type": "indirect", "least_direct_gap_eV": 1.54, "band_gap_with_spin_orbit_eV": 1.05}, "ground_state": {"method": "r²SCAN+rVV10", "program": "dft", "energy_above_hull_meV_per_atom": 0, "band_gap_eV": 0.76, "band_gap_with_spin_orbit_eV": 0.71, "magnetic_order": "antiferromagnetic"}, "notes_on_the_results": {"notes": ["The gap with spin–orbit coupling is HSE06's, less the 0.05 eV that the coupling takes from the gap in r²SCAN+rVV10 on this structure."]}, "run_times": {"this_property": ["HSE06 single point with band energies (14 atoms, 18 k-points, bands at 7 k-points, spin-polarised): 73 s on 16 vCPUs (Intel Xeon).", "PBEsol+U single point (14 atoms, 8 k-points, spin-polarised): 18 s on 4 vCPUs (Intel Xeon).", "HSE06 single point (14 atoms, 18 k-points, spin-polarised): 80 s on 16 vCPUs (Intel Xeon).", "Together these used 42 vCPU-minutes."]}}